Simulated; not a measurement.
{"formula": "NbMo5", "space_group": "C2/m", "property": "optical response and colour of a metal", "method": {"name": "r²SCAN", "program": "dft", "known_error": "In our tests on 21 metals, its reflectance near 633 nm missed the measured one by 4 percentage points in the median, but by 19 to 28 in copper, TiN and AuAl₂, and in an earlier test by 38 in VN."}, "notes": ["The spectrum is that of independent particles, without local fields or spin–orbit coupling. The free electrons' damping isn't calculated, but taken as 0.1 eV. The transitions between bands are smeared by 0.1 eV, and their lifetimes, which would smooth peaks and dips, are left out.", "A reflectance is a flat surface's at normal incidence, and the colour is that of its mirror reflection in daylight. They and ε are means over polarisations. The film is free-standing and has that mean ε, and the sunlight is AM1.5G. The sphere is far smaller than the wavelength, and a value for a range is a mean over photon energy.", "The lowest plasmon is taken as the first energy at which ε₁ rises through zero with an ε₂ under 2, or under 5 if that zero is sharp. The strongest peak of energy loss can lie far higher. Over 8 eV ε₁ often grazes zero, so the plasmon can be many eV wide, and another zero could have counted. Its energy hasn't been tested against measurement."], "values": {"unscreened_plasma_energy_of_free_electrons_eV": 7.86, "least_unscreened_plasma_energy_over_polarisations_eV": 7.7, "polarisation_of_plasmon_and_onset": "none, as they are those of the mean ε", "lowest_plasmon_eV": 11.15, "interband_onset_eV": null, "reflectance_percent": {"450 nm": 61, "550 nm": 59, "633 nm": 61, "650 nm": 61}, "permittivity_at_633_nm": {"ε1": -1.0, "ε2": 30}, "interband_ε2": {"0.5 eV": 28, "0.75 eV": 21, "1 eV": 26, "1.25 eV": 31, "1.5 eV": 33, "2 eV": 29, "3 eV": 22, "5 eV": 20}, "plasmonic_quality_−ε1/ε2_at_633_nm": 0.03, "colour_CIELAB": {"L*": 82, "a*": 0, "b*": -1, "C*": 1}, "sunlight_absorbed_by_an_opaque_piece_percent": 33, "daylight_through_a_10_nm_film_percent": 14, "width_of_hyperbolic_range_eV": 0.0, "absorption_of_a_small_sphere_in_water_um2_per_um3": {"400 to 700 nm": 9.6, "700 to 1350 nm": 3.9}, "mean_interband_ε2_from_800_to_2500_nm": 27}, "structure": {"cell": {"a": 9.522, "b": 4.492, "c": 5.487, "beta": 125.23}, "sites": [["Nb", "2a", 0, 0, 0], ["Mo", "2c", 0, 0, 0.5], ["Mo", "4i", 0.3315, 0, 0.9995], ["Mo", "4i", 0.3351, 0, 0.503]], "relaxed_in": "r²SCAN", "starting_structure": "a calculated one from the Alexandria database"}, "ground_state": {"method": "r²SCAN", "program": "dft", "energy_above_hull_meV_per_atom": 2, "magnetic_order": "none"}, "notes_on_the_results": {"notes": ["The free electrons' plasma energy is 7.86 eV (8.0 along b, 7.9 nearly perpendicular to the bc plane and 7.7 at 8° from c). The mean ε₁ first rises through zero at 2.07 eV, but with an ε₂ of 30 that is too damped to count as a plasmon. The lowest zero that is sharp, or has little loss, is the plasmon at 11.15 eV.", "Up to 8 eV, the mean ε₂ of the transitions between bands has local peaks of 33 at 1.5 eV and 25 at 4.3 eV. It is already over 1 at 0.3 eV, the lowest energy that is looked at, so no onset is given. A clear window, in which it stays under 1 just above the plasmon, is looked for only where the plasmon lies under 5 eV.", "The absorption of a small sphere of it in water has no strong, clear peak between 0.5 and 5 eV, but rises to 21 μm² per μm³ by 5 eV. The sphere's plasmon needs ε₁ near −3.5 and a small ε₂.", "From 3.88 eV to 4.03 eV, ε₁ is negative for one polarisation and positive for another, and that is the widest of several such stretches. But to count as hyperbolic it has to be larger in size than ε₂ in both, and no such range is 0.05 eV wide. Within that stretch it comes nearest at 3.93 eV, where ε is −0.46 + 24i at 6° from c and 0.47 + 23i nearly perpendicular to the bc plane."]}, "run_times": {"this_property": ["r²SCAN single point with independent-particle optics (6 atoms, 600 k-points, 104 bands, k·p interpolation between the k-points): 2.4 min on 4 vCPUs (AMD EPYC)."]}}